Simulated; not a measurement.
{"material": "amorphous Ti₀.₆Sr₀.₄O₁.₆ on GaN", "family": "amorphous insulators on GaN and silicon carbide", "design": {"channel": "GaN", "host": "Ti", "guest": "Sr", "share": 0.4, "nitrogen": 0}, "what": "one cell of amorphous Ti₀.₆Sr₀.₄O₁.₆", "formula": "Sr16Ti24O64", "method": "Quenched from the melt with the learned potential PET-MAD, which also gave the vibrations, and relaxed with its cell in r²SCAN (our DFT code). The gap with vibrations is from one snapshot, so its difference from the gap at rest is noisy. A gap is at Γ. It passes over one filled level for every 20 anions, and up to as many empty ones that are spread over fewer than ten atoms. The optical permittivity is from r²SCAN in VASP.", "check_against_measurements": {"summary": "Barriers for holes were compared with 18 photoemission values from three groups, mostly of simple oxides on GaN. A change of insulator within one group's values was 0.63 eV off, against 1.03 eV for predicting no change, but among the metal oxides alone it was hardly better than predicting no change. Barriers for electrons failed the same check (1.6 eV off, no better than no change), and oxynitrides, the interface's own dipole and the other properties are unchecked.", "properties": {"barrier for holes": {"bar": "missed, with an error in a change of 0.63 eV, where 0.5 was allowed and predicting no change gives 1.03", "least_change_taken_as_resolved": "0.65 eV"}}, "failed": {"barrier for electrons": "an error in a change of 1.63 eV, against a bar of 0.50 and 1.60 for predicting no change"}}, "known_limit": "Against 12 measured cases on GaN and SiC, ten of this method's conduction edges were within about 0.8 eV, as often high as low. MgO's was about 3 eV too low, and that of an oxide of Al and Ti 1.5 eV too high. So a change in the barrier for electrons between insulators was no better than predicting none.", "caveats": ["By our own rule, a cell is partly crystallised if its cations' strongest Bragg peak is over half a perfect crystal's. Glassy ones have 0.15 to 0.4 of it, and some lie between.", "The hybrid's gaps of these glasses can miss those of real films by about 2 eV either way. Silica's is 9.9 eV against a measured 8.9 (Afanas'ev and Stesmans, 2000), and MgO's barriers on GaN are 2.3 eV for holes and 0.1 for electrons, against a measured 1.2 and 2.8 (Supardan and colleagues, 2019)."], "quench_ps": 14.1, "partly_crystallised": false, "density_g_cm3": 3.699, "optical_permittivity_zz": 3.567, "gap_ev": {"r2scan": 3.733, "hse06": 4.989, "dielectric_dependent_pbe0": 6.058, "dielectric_dependent_pbe0_with_vibrations": 5.29}, "cations": {"Sr": {"anions_around": 6.688, "median_bond_angstrom": 2.579}, "Ti": {"anions_around": 4.875, "median_bond_angstrom": 1.895}}, "largest_force_left_ev_angstrom": 0.046, "structure_from_learned_potential": {"lattice_angstrom": [[11.771, 0.0, 0.0], [0.0, 11.771, 0.0], [0.0, 0.0, 11.771]], "sites_fractional": [["O", 0.6172, 0.6247, 0.5695], ["Sr", 0.8514, 0.8475, 0.5876], ["Ti", 0.5783, 0.974, 0.8719], ["O", 0.7979, 0.7401, 0.4156], ["Sr", 0.5859, 0.7291, 0.3961], ["O", 0.9246, 0.0441, 0.6327], ["O", 0.861, 0.9232, 0.082], ["Sr", 0.5836, 0.244, 0.9861], ["O", 0.9611, 0.2836, 0.9116], ["O", 0.1749, 0.3273, 0.8027], ["Ti", 0.5538, 0.9549, 0.151], ["O", 0.5381, 0.5072, 0.7522], ["O", 0.6631, 0.9179, 0.5103], ["O", 0.2602, 0.8212, 0.8065], ["Ti", 0.0597, 0.2475, 0.7645], ["Ti", 0.3645, 0.927, 0.3227], ["O", 0.0983, 0.2071, 0.6062], ["O", 0.7132, 0.0436, 0.8435], ["Ti", 0.3836, 0.1803, 0.4183], ["O", 0.9624, 0.8653, 0.3028], ["O", 0.4349, 0.5333, 0.3102], ["Sr", 0.8971, 0.1923, 0.2989], ["O", 0.7774, 0.0065, 0.3081], ["Ti", 0.2814, 0.3558, 0.1019], ["O", 0.8583, 0.7142, 0.1888], ["O", 0.2123, 0.8799, 0.3006], ["O", 0.0744, 0.6897, 0.3915], ["O", 0.0972, 0.6512, 0.0434], ["O", 0.026, 0.3191, 0.4035], ["O", 0.3875, 0.3036, 0.0012], ["Ti", 0.6553, 0.0198, 0.4058], ["Ti", 0.8549, 0.3858, 0.8234], ["Ti", 0.6359, 0.2981, 0.4226], ["O", 0.4875, 0.2936, 0.3682], ["O", 0.2208, 0.6648, 0.6047], ["O", 0.5581, 0.869, 0.0032], ["O", 0.0567, 0.8722, 0.5448], ["Ti", 0.5574, 0.4923, 0.6045], ["O", 0.3158, 0.0809, 0.3201], ["Sr", 0.9185, 0.7489, 0.9801], ["Ti", 0.028, 0.2793, 0.0565], ["O", 0.425, 0.4647, 0.5286], ["O", 0.2237, 0.9754, 0.9718], ["O", 0.9648, 0.6375, 0.5871], ["O", 0.4532, 0.1029, 0.5217], ["Ti", 0.913, 0.6906, 0.3363], ["Sr", 0.898, 0.0602, 0.9339], ["O", 0.5519, 0.8725, 0.7618], ["Ti", 0.4859, 0.5354, 0.1571], ["Ti", 0.1143, 0.5985, 0.5181], ["Sr", 0.7464, 0.1649, 0.6782], ["O", 0.0645, 0.6706, 0.8058], ["Ti", 0.3525, 0.4331, 0.3932], ["Ti", 0.1297, 0.3311, 0.5083], ["O", 0.1886, 0.9983, 0.6809], ["Sr", 0.1622, 0.0462, 0.1667], ["O", 0.075, 0.4547, 0.5893], ["O", 0.2521, 0.5866, 0.8667], ["Ti", 0.6174, 0.7263, 0.0725], ["Ti", 0.0667, 0.0369, 0.5815], ["O", 0.6978, 0.1613, 0.4668], ["O", 0.6617, 0.8435, 0.1938], ["O", 0.2816, 0.2856, 0.4742], ["O", 0.337, 0.5082, 0.0973], ["Ti", 0.146, 0.9544, 0.8377], ["Sr", 0.4183, 0.4825, 0.904], ["O", 0.8107, 0.5074, 0.7218], ["O", 0.1843, 0.226, 0.0755], ["Sr", 0.3982, 0.9361, 0.6356], ["O", 0.4047, 0.8895, 0.1725], ["O", 0.6592, 0.3723, 0.5577], ["Ti", 0.8222, 0.8783, 0.2145], ["Sr", 0.2894, 0.1656, 0.8922], ["Ti", 0.1064, 0.5467, 0.9409], ["Sr", 0.6423, 0.6846, 0.7789], ["Sr", 0.314, 0.7807, 0.0163], ["Sr", 0.7741, 0.493, 0.1758], ["O", 0.407, 0.8471, 0.4409], ["O", 0.5315, 0.9976, 0.3106], ["O", 0.4862, 0.6499, 0.0269], ["O", 0.9483, 0.3637, 0.1548], ["Sr", 0.865, 0.4466, 0.5185], ["O", 0.5992, 0.0792, 0.0897], ["O", 0.9082, 0.3018, 0.703], ["Ti", 0.2067, 0.6888, 0.758], ["O", 0.2056, 0.4939, 0.4245], ["O", 0.6115, 0.6311, 0.203], ["O", 0.0761, 0.0405, 0.4171], ["O", 0.7282, 0.3184, 0.8589], ["Sr", 0.0934, 0.4937, 0.2443], ["O", 0.9819, 0.1421, 0.1134], ["O", 0.9514, 0.5171, 0.8879], ["O", 0.137, 0.4253, 0.0374], ["O", 0.0152, 0.8971, 0.8716], ["Ti", 0.9234, 0.6163, 0.7373], ["O", 0.572, 0.4254, 0.1036], ["O", 0.9075, 0.5381, 0.3349], ["Ti", 0.0852, 0.8816, 0.3933], ["O", 0.7409, 0.3481, 0.3306], ["O", 0.4758, 0.0848, 0.8535], ["O", 0.721, 0.6725, 0.9825], ["O", 0.8409, 0.7367, 0.7667], ["O", 0.087, 0.1124, 0.8371], ["O", 0.286, 0.3546, 0.2547]]}, "structure_after_r2scan": {"lattice_angstrom": [[11.591, 0.253, 0.122], [0.253, 12.315, 0.348], [0.122, 0.348, 11.256]], "sites_fractional": [["O", 0.6064, 0.6086, 0.5879], ["Sr", 0.8409, 0.8768, 0.6345], ["Ti", 0.5873, 0.9465, 0.8497], ["O", 0.8151, 0.7513, 0.4556], ["Sr", 0.6066, 0.7429, 0.422], ["O", 0.9172, 0.0643, 0.6064], ["O", 0.8563, 0.9342, 0.0821], ["Sr", 0.5885, 0.2879, 0.0091], ["O", 0.9768, 0.2862, 0.9032], ["O", 0.2007, 0.2949, 0.7825], ["Ti", 0.5632, 0.982, 0.1405], ["O", 0.5248, 0.4699, 0.7734], ["O", 0.6573, 0.9369, 0.5222], ["O", 0.2402, 0.8215, 0.798], ["Ti", 0.0672, 0.2419, 0.7528], ["Ti", 0.3705, 0.9465, 0.3189], ["O", 0.1005, 0.2006, 0.592], ["O", 0.7237, 0.0031, 0.7975], ["Ti", 0.4008, 0.1825, 0.4085], ["O", 0.9709, 0.8654, 0.3021], ["O", 0.4237, 0.5269, 0.2883], ["Sr", 0.8996, 0.1909, 0.3169], ["O", 0.7732, 0.0157, 0.3112], ["Ti", 0.2896, 0.349, 0.0884], ["O", 0.8437, 0.7355, 0.2114], ["O", 0.2246, 0.8846, 0.3126], ["O", 0.0843, 0.7017, 0.4149], ["O", 0.0308, 0.6133, 0.0743], ["O", 0.0335, 0.3259, 0.3938], ["O", 0.388, 0.2837, 0.9809], ["Ti", 0.645, 0.04, 0.4126], ["Ti", 0.8533, 0.3676, 0.8195], ["Ti", 0.6417, 0.3098, 0.4179], ["O", 0.4967, 0.299, 0.3479], ["O", 0.2183, 0.6315, 0.6285], ["O", 0.575, 0.8813, 0.0073], ["O", 0.0562, 0.8811, 0.5594], ["Ti", 0.5603, 0.4765, 0.6182], ["O", 0.3069, 0.0843, 0.3454], ["Sr", 0.9079, 0.7701, 0.9792], ["Ti", 0.0325, 0.2748, 0.0589], ["O", 0.4349, 0.4512, 0.5288], ["O", 0.2021, 0.9679, 0.968], ["O", 0.9702, 0.6106, 0.6007], ["O", 0.489, 0.1134, 0.5155], ["Ti", 0.9199, 0.7033, 0.3558], ["Sr", 0.8738, 0.0788, 0.9347], ["O", 0.5424, 0.8325, 0.7724], ["Ti", 0.4922, 0.5429, 0.1337], ["Ti", 0.1182, 0.5806, 0.5276], ["Sr", 0.74, 0.1703, 0.6689], ["O", 0.033, 0.6729, 0.8263], ["Ti", 0.3623, 0.427, 0.3855], ["Ti", 0.1402, 0.3271, 0.5011], ["O", 0.1922, 0.0056, 0.6717], ["Sr", 0.1494, 0.0398, 0.1725], ["O", 0.0834, 0.4327, 0.5967], ["O", 0.2288, 0.5982, 0.8821], ["Ti", 0.6253, 0.7381, 0.1034], ["Ti", 0.0638, 0.0435, 0.5639], ["O", 0.7111, 0.1747, 0.4493], ["O", 0.6544, 0.8605, 0.2141], ["O", 0.3005, 0.2804, 0.4768], ["O", 0.3741, 0.4791, 0.0584], ["Ti", 0.131, 0.9569, 0.8238], ["Sr", 0.3315, 0.4358, 0.8214], ["O", 0.7919, 0.4944, 0.7309], ["O", 0.1873, 0.2216, 0.0848], ["Sr", 0.4046, 0.9436, 0.6348], ["O", 0.4038, 0.9436, 0.1521], ["O", 0.6643, 0.3615, 0.5659], ["Ti", 0.8206, 0.892, 0.2264], ["Sr", 0.2955, 0.1405, 0.8966], ["Ti", 0.0776, 0.5471, 0.9508], ["Sr", 0.6195, 0.6446, 0.8191], ["Sr", 0.3643, 0.8323, 0.9764], ["Sr", 0.7948, 0.5219, 0.1746], ["O", 0.4311, 0.8657, 0.4367], ["O", 0.5286, 0.0372, 0.298], ["O", 0.4938, 0.6761, 0.0355], ["O", 0.954, 0.3637, 0.152], ["Sr", 0.8676, 0.4423, 0.5188], ["O", 0.6157, 0.0939, 0.0593], ["O", 0.9077, 0.2989, 0.6909], ["Ti", 0.1786, 0.696, 0.7685], ["O", 0.2105, 0.4864, 0.4244], ["O", 0.6101, 0.64, 0.2278], ["O", 0.0684, 0.0361, 0.4], ["O", 0.7424, 0.2773, 0.8639], ["Sr", 0.0938, 0.4788, 0.2428], ["O", 0.9731, 0.1471, 0.115], ["O", 0.9431, 0.496, 0.8831], ["O", 0.1525, 0.4221, 0.0206], ["O", 0.9905, 0.909, 0.8395], ["Ti", 0.9011, 0.6022, 0.7482], ["O", 0.6117, 0.4559, 0.098], ["O", 0.9242, 0.5559, 0.3478], ["Ti", 0.0903, 0.8696, 0.4028], ["O", 0.7514, 0.3697, 0.3338], ["O", 0.4605, 0.0324, 0.823], ["O", 0.7297, 0.6761, 0.0117], ["O", 0.8116, 0.7167, 0.7735], ["O", 0.0754, 0.1107, 0.8304], ["O", 0.2887, 0.3565, 0.248]]}, "run_times": ["r²SCAN and HSE06 on the channel's crystal in our DFT code (4 atoms): 11 s on 16 vCPUs (Intel Xeon).", "melt, quench and vibrations of the glass with PET-MAD, 6 runs (104 atoms): 2,027 to 2,237 s each on 4 vCPUs (AMD EPYC).", "r²SCAN relaxation of the glass in our DFT code, 6 runs (104 atoms): 113 to 345 s each on 16 vCPUs (AMD EPYC).", "levels of the glass in our DFT code, once with HSE06 and twice with dielectric-dependent PBE0, 6 runs (104 atoms): 245 to 674 s each on 16 vCPUs (AMD EPYC, Intel Xeon).", "melt and quench of the insulator on the channel with PET-MAD, 10 runs (281 atoms): 1,000 to 1,819 s each on 16 vCPUs (AMD EPYC).", "r²SCAN relaxation of the stack in our DFT code, 10 runs (371 atoms): 382 to 2,041 s each on 16 vCPUs (AMD EPYC, Intel Xeon)."]}